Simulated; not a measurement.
{"formula": "NiSO4·H2O", "space_group": "C2/c", "property": "the elastic constants, and the bulk, shear and Young's moduli", "method": {"name": "small strains, starting from the crystal as relaxed in BEEF-vdW", "program": "VASP 6.6.1", "run_in": "BEEF-vdW", "as_run": ["VASP strained the relaxed crystal, in BEEF-vdW."], "by_quantity": ["bulk modulus: BEEF-vdW, Hill's mean"], "in_general": "The cell is strained slightly along each independent direction, its atoms are relaxed, and the elastic constants are read from the stresses, in the ground state's own method and magnetic order. The moduli are Hill's means for a dense polycrystal at 0 K. They say how a perfect crystal gives at first, and nothing of when it yields or breaks. Our DFT code, VASP or ABINIT gives the forces and stresses, and our own scripts fit the constants to them. Outside our DFT code they also relax the atoms, and they correct VASP's stress for its cutoff."}, "notes": ["VASP strained the relaxed crystal, in BEEF-vdW."], "values": {"bulk_modulus_in_GPa": 59, "shear_modulus_in_GPa": 32, "Young's_modulus_in_GPa": 81}, "structure": {"cell": {"a": 6.889, "b": 7.788, "c": 7.55, "beta": 116.29}, "sites": [["Ni", "4c", 0.25, 0.25, 0], ["H", "8f", 0.0859, 0.0453, 0.7055], ["S", "4e", 0, 0.412, 0.25], ["O", "4e", 0, 0.8802, 0.25], ["O", "8f", 0.0171, 0.3033, 0.0967], ["O", "8f", 0.1982, 0.4763, 0.8405]], "relaxed_in": "BEEF-vdW", "starting_structure": "a measured one from the Crystallography Open Database"}, "notes_on_the_results": {"notes": ["Elastic constants in GPa (atoms relaxed under strains of about 1%, x along a and y in the plane of a and b): C₁₁ = 135, C₁₂ = 58.0, C₁₃ = 32.3, C₂₂ = 90.3, C₂₃ = 32.0, C₃₃ = 87.6, C₄₄ = 33.0, C₅₅ = 38.4, C₆₆ = 29.9, C₁₅ = −22.1, C₂₅ = −5.9, C₃₅ = −7.3, C₄₆ = 2.9.", "A polycrystal, by Hill's mean: bulk modulus 58.8 GPa, shear modulus 31.7 GPa, Young's modulus 80.6 GPa, Poisson's ratio 0.27."]}, "run_times": {"this_calculation": ["The learned potential PET-OMat, finite-difference Hessian to precondition DFT's relaxation, 9 runs (18 atoms): 11 to 14 s each on 4 vCPUs, summing to 1.9 min.", "VASP, BEEF-vdW relaxation in a fixed cell for the elastic constants, 9 runs (18 atoms, 135 k-points, spin-polarised): from 5.2 min (3 steps) to 16 min (5 steps) on 32 vCPUs, summing to 94 min.", "Together these used 50 vCPU-hours."]}}